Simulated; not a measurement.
{"formula": "YNi12", "space_group": "I4/mmm", "property": "magnetic ground state among collinear orders", "method": {"name": "r²SCAN", "program": "dft", "known_error": "On metals of V to Ni other than oxides and halides in our tests, it told rightly whether a magnet has a net moment or is an antiferromagnet in 82 of 96, made strong magnets' net moments 14% too large on average, and gave moments to 13 of 22 that have no magnetic order. Its competing phases and elements may have used any of our builds. Put on one zero, their energies agreed within 0.13 meV per atom in nine of ten, but about one magnetic run in fifty ended in another state."}, "notes": ["The moments are spins alone, and a site's is that within a sphere whose radius is about 0.4 of its atom's shortest bond.", "A label such as Ni1 counts that element's sites, in the structure's order.", "Moments that are too large can reverse the polarisation's sign, as they do in iron.", "In our tests r²SCAN made most magnetic metals' net moments too large, a few by over half. A weak moment can be several times too large, and even a large one may not be real."], "caution": "Some of these results are doubtful; see the notes after them.", "values": {"magnetic_order": "ferromagnetic", "kind_of_order_is_decided_in_this_method": true, "net_moment_μB_per_formula_unit": 7.06, "magnetisation_T": 0.54, "site_moments_μB": {"Y": -0.1, "Ni1": 0.66, "Ni2": 0.74, "Ni3": 0.63}, "spin_polarisation_at_fermi_level_percent": -77, "list_of_orders": [{"order": "parallel spins", "energy_meV_per_magnetic_atom": 0}, {"order": "spins opposed in none of the Ni2–Ni2 pairs at 2.35 Å, all of the Ni2–Ni3 pairs at 2.55 Å, none of the Ni3–Ni3 pairs at 2.59 Å and all of the Ni2–Ni2 pairs at 2.85 Å (0.6 μB on only 2/3 of the Ni)", "energy_meV_per_magnetic_atom": 44}, {"order": "spins opposed in none of the Ni2–Ni2 pairs at 2.35 Å, none of the Ni2–Ni3 pairs at 2.55 Å, all of the Ni3–Ni3 pairs at 2.59 Å and none of the Ni2–Ni2 pairs at 2.85 Å (0.4 to 0.7 μB on only 2/3 of the Ni)", "energy_meV_per_magnetic_atom": 44}]}, "structure": {"cell": {"a": 8.14, "c": 4.644}, "sites": [["Y", "2a", 0, 0, 0], ["Ni", "8f", 0.25, 0.25, 0.25], ["Ni", "8i", 0.3559, 0, 0], ["Ni", "8j", 0.275, 0.5, 0]], "relaxed_in": "r²SCAN", "starting_structure": "a calculated one, made by putting other elements into a structure from the Materials Project or the Crystallography Open Database and relaxing it with the learned potential PET-OMat"}, "ground_state": {"method": "r²SCAN", "program": "dft", "energy_above_hull_meV_per_atom": 46}, "notes_on_the_results": {"notes": ["By their coarse meshes of k-points, the list's energies can be several meV off.", "The polarisation is averaged over about 0.1 eV, and is negative since it favours the minority spin.", "This is the lowest state found from 19 collinear starts. The list's distances and energies, per Ni, are from rougher runs with fewer k-points, on the structure relaxed from parallel spins. With the two compared states relaxed and with the full k-points, the best other state (spins opposed in none of the Ni2–Ni2 pairs at 2.35 Å, none of Ni2–Ni3 at 2.55 Å, all of Ni3–Ni3 at 2.59 Å and none of Ni2–Ni2 at 2.85 Å) lies 44 meV per Ni higher. The list leaves out further states, from +44 up."]}}